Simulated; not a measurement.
{"formula": "Ir5In2Sn5", "space_group": "I4mm", "property": "optical response and colour of a metal", "method": {"name": "r²SCAN", "program": "dft", "known_error": "In our tests on 21 metals, its reflectance near 633 nm missed the measured one by 4 percentage points in the median, but by 19 to 28 in copper, TiN and AuAl₂, and in an earlier test by 38 in VN."}, "notes": ["The spectrum is that of independent particles, without local fields or spin–orbit coupling. The free electrons' damping isn't calculated, but taken as 0.1 eV. The transitions between bands are smeared by 0.1 eV, and their lifetimes, which would smooth peaks and dips, are left out.", "A reflectance is a flat surface's at normal incidence, and the colour is that of its mirror reflection in daylight. They and ε are means over polarisations. The film is free-standing and has that mean ε, and the sunlight is AM1.5G. The sphere is far smaller than the wavelength, and a value for a range is a mean over photon energy.", "The lowest plasmon is taken as the first energy at which ε₁ rises through zero with an ε₂ under 2, or under 5 if that zero is sharp. The strongest peak of energy loss can lie far higher. Over 8 eV ε₁ often grazes zero, so the plasmon can be many eV wide, and another zero could have counted. Its energy hasn't been tested against measurement."], "values": {"unscreened_plasma_energy_of_free_electrons_eV": 2.64, "least_unscreened_plasma_energy_over_polarisations_eV": 2.53, "polarisation_of_plasmon_and_onset": "none, as they are those of the mean ε", "lowest_plasmon_eV": 14.79, "interband_onset_eV": null, "reflectance_percent": {"450 nm": 45, "550 nm": 44, "633 nm": 44, "650 nm": 44}, "permittivity_at_633_nm": {"ε1": 8.4, "ε2": 16}, "interband_ε2": {"0.5 eV": 57, "0.75 eV": 34, "1 eV": 21, "1.25 eV": 16, "1.5 eV": 18, "2 eV": 16, "3 eV": 14, "5 eV": 13}, "colour_CIELAB": {"L*": 72, "a*": 0, "b*": -1, "C*": 1}, "sunlight_absorbed_by_an_opaque_piece_percent": 51, "daylight_through_a_10_nm_film_percent": 28, "width_of_hyperbolic_range_eV": 0.0, "absorption_of_a_small_sphere_in_water_um2_per_um3": {"400 to 700 nm": 12, "700 to 1350 nm": 6.1}, "mean_interband_ε2_from_800_to_2500_nm": 27}, "structure": {"cell": {"a": 8.595, "c": 6.467}, "sites": [["Ir", "2a", 0, 0, 0], ["Ir", "8d", 0.2375, 0, 0.3194], ["In", "4b", 0, 0.5, 0.0798], ["Sn", "2a", 0, 0, 0.6017], ["Sn", "8c", 0.2167, 0.2167, 0.991]], "relaxed_in": "r²SCAN", "starting_structure": "a calculated one, made by putting other elements into a structure from the Materials Project or the Crystallography Open Database and relaxing it with the learned potential PET-OMat"}, "ground_state": {"method": "r²SCAN", "program": "dft", "energy_above_hull_meV_per_atom": 29, "magnetic_order": "none"}, "notes_on_the_results": {"notes": ["The free electrons' plasma energy is 2.64 eV (2.7 across c and 2.5 along c). The mean ε₁ first rises through zero at 0.98 eV, but with an ε₂ of 22 that is too damped to count as a plasmon. The lowest zero that is sharp, or has little loss, is the plasmon at 14.79 eV.", "The mean ε₂ of the transitions between bands is already over 1 at 0.3 eV, the lowest energy that is looked at, so no onset is given. A clear window, in which it stays under 1 just above the plasmon, is looked for only where the plasmon lies under 5 eV.", "At 633 nm, depending on the polarisation, it reflects 42% across c and 48% along c, a contrast of 6 points.", "The absorption of a small sphere of it in water has no strong, clear peak between 0.5 and 5 eV, but rises to 41 μm² per μm³ by 5 eV. The sphere's plasmon needs ε₁ near −3.5 and a small ε₂.", "From 0.86 eV to 1.18 eV, ε₁ is negative for one polarisation and positive for another, and that is the widest of several such stretches. But to count as hyperbolic it has to be larger in size than ε₂ in both, and no such range is 0.05 eV wide. Within that stretch it comes nearest at 0.90 eV, where ε is −6.6 + 30i across c and 3.2 + 13i along c."]}, "run_times": {"this_property": ["r²SCAN single point with independent-particle optics (12 atoms, 256 k-points, 128-point k-mesh for the optics, 186 bands, k·p interpolation between the k-points): 2.2 min on 4 vCPUs (AMD EPYC)."]}}